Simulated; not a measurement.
{"formula": "Ca4LaO(BO3)3", "space_group": "Cm", "property": "point defect", "of": {"defect": "Pr on Ca's site", "site": ["Ca", "4b", 0.1287, 0.3186, 0.3381]}, "method": {"name": "HSE06 supercell at one k-point, with the atoms held where r²SCAN left them after a search in PBEsol, and corrected for its size, with the 4f electrons of Pr held in the core, as many as Pr³⁺ has", "program": "VASP 6.6.1, with our DFT code for the band gap and the permittivities, and pydefect 0.10.1 for the correction", "known_error": "This sort of defect wasn't checked systematically, but donors' levels deeper than 0.1 eV were 0.3 eV from measured ones on average, and anion vacancies' 0.5 eV; any level at which the 4f shell of Pr gains or loses an electron is missing, and so is any charge that needs one."}, "notes": ["Charges from +1 to −1 were calculated, in a supercell of 72 atoms whose images lie 9.8 Å apart. There, at one mean-value k-point, away from Γ, VASP relaxed twelve defect structures with PBEsol, and then, with r²SCAN, the best at each charge that the defect held. A relaxation stops, often at its first step in the second functional, once it is predicted to gain under 4 meV more in the first or 8 meV in the second, and that gain is counted. One that runs out of steps may have up to 50 meV left. The size correction (after Kumagai and Oba) uses a static permittivity of 8.8 to 14.7 by axis. Of two sites it is on the one that is lowest at a charge of +1, by 0.23 eV in PBEsol. Its other charges were started only there, and on another site its levels may differ.", "This Pr has its usual valence at a charge of +1, so at −1 the last electrons may be trapped on the host's atoms beside it. Only the nearest neighbours are listed, so longer bonds may be left out.", "The remaining notes are on the crystal's structure and ground state.", "The gap in r²SCAN is typically 20 to 30% too narrow, by our tests."], "caution": "Some of these results are doubtful; see the notes after them.", "values": {"host_band_gap_eV": 6.06, "stable_charges": null, "transition_levels": [{"charges": "+1/-1", "above_valence_band_eV": null, "below_conduction_band_eV": null}]}, "structure": {"cell": {"a": 8.147, "b": 16.047, "c": 3.628, "beta": 101.4}, "sites": [["Ca", "4b", 0, 0.1144, 0], ["Ca", "4b", 0.1287, 0.3186, 0.3381], ["La", "2a", 0.3532, 0, 0.6652], ["B", "2a", 0.7412, 0, 0.3764], ["B", "4b", 0.3128, 0.1958, 0.7578], ["O", "2a", 0.1734, 0, 0.0818], ["O", "2a", 0.5683, 0, 0.279], ["O", "4b", 0.1601, 0.1687, 0.5588], ["O", "4b", 0.322, 0.2707, 0.9453], ["O", "4b", 0.326, 0.4252, 0.4247], ["O", "4b", 0.4554, 0.1485, 0.7631]], "relaxed_in": "r²SCAN", "starting_structure": "a measured one from the Crystallography Open Database"}, "ground_state": {"method": "r²SCAN", "program": "our DFT code", "energy_above_hull_meV_per_atom": 1, "magnetic_order": "none"}, "notes_on_the_results": {"notes": ["VASP then ran HSE06 on three of the defect's structures and on the perfect cell, with the atoms held. Those are the states that were stable in r²SCAN or might become so, and the hybrid hasn't tested any other charge. The valence-band top is the perfect cell's highest level, moved by r²SCAN's step from its k-point to the true top, and the gap of 6.1 eV is HSE06's by our DFT code.", "The study in r²SCAN has these doubts. At a charge of −1, but for the move of the conduction-band bottom to HSE06's, electrons are bound hardly more deeply than in the perfect crystal, if at all, and may lie on the host. So that charge isn't counted. Whether a charge more negative than +1 is stable isn't known, since that turns on an energy that this method can't give. The hybrid ran only on its structures, so a level beside a charge of −1 isn't settled here either.", "As the Fermi level rises through the gap, the defect's charge seems to go from +1 to −1. (+1/−1) isn't settled, and came out 5.25 eV above the valence-band top and 0.80 eV below the conduction-band bottom. It takes more than one electron at once, but there the charge 0 lies 0.04 eV higher, so near that a negative U isn't shown.", "Counting from the valence-band top, the study from r²SCAN's energies, in the same gap, has (+1/−1) at 5.17 eV. Not all of that study's levels are settled.", "At a charge of +1, it has 8 O at 2.40 to 2.67 Å and 2 B at 2.86 to 2.92 Å, where Ca had 6 O at 2.33 to 2.56 Å and 2 B at 2.75 to 2.99 Å. At a charge of −1, it has 8 O at 2.38 to 2.82 Å and 1 B at 2.61 Å, where Ca had 6 O at 2.33 to 2.56 Å and 1 B at 2.75 Å (of which 1 B is now 2.96 Å away).", "The 4f electrons of Pr are held in the core, so any band edge, level or trapping that they would bring is left out. Much of the conduction-band bottom lies on La, whose 4f levels r²SCAN misplaces, so the defect's levels are less sure than usual.", "HSE06 often makes so wide a gap too narrow, by a few tenths of an eV or, in the widest, by over 2 eV, so levels may lie further from one edge or both than is given, and one just inside the true gap may be missed."]}, "run_times": {"this_property": ["Our DFT code, r²SCAN single point (18 atoms, 48 k-points): 15 s on 4 vCPUs (AMD EPYC).", "Our DFT code, HSE06 single point (18 atoms, 24 k-points): 41 s on 16 vCPUs (AMD EPYC).", "Our DFT code, r²SCAN single point with band energies (18 atoms, 81 k-points, bands at 4 k-points): 18 s on 4 vCPUs (AMD EPYC).", "Our DFT code, r²SCAN DFPT Γ-point phonons, permittivity and Born charges with their ground state (18 atoms, 48 k-points, further k-points of its own for the field's response): 48 s on 16 vCPUs (AMD EPYC).", "pydefect, finite-size charge corrections, 13 runs: 2 to 3 s each on 4 vCPUs, summing to 30 s.", "Its runs, timed or not, include those on the perfect crystal, and the semilocal search for the defect's structures."]}}